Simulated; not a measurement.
{"material": "amorphous SiO₂/largely crystalline HfO₂ with an oxide layer of 50% Lu and 50% Ti", "family": "dipole layers between amorphous silica and largely crystalline hafnia", "design": {"dopant": "Lu", "codopant": "Ti", "share": 50}, "added_cations_1e14_per_cm2": {"Lu": 3.63, "Ti": 3.63}, "method": "Learned potentials made this structure. NEP89 quenched the two films, and PET-MAD relaxed them, and then, with every mass set to 25 u, melted the middle of the stack at 5000 K, held it at 3200 K for 4.5 ps, cooled it to 1400 K in 9 ps and then to 100 K, and relaxed it. r²SCAN at 500 eV (PAW, Γ point, dipole correction) then relaxed it for up to 12 steps, towards 0.12 eV/Å. Atoms tagged 0 stayed where the potentials put them, and those tagged 2 moved as one body. The undoped stacks' and crystalline oxides' values were calculated beforehand in the DFT code, with the same PAW files. A threshold shift is the vacuum step of a blank, which is the same stack with a layer of HfO₂, less this stack's.", "check_against_measurements": "This method missed its check: for six elements, differences between mean shifts were 0.32 V off, where 0.25 was allowed and predicting no change gives 0.44. That supports a large change's direction, and not its size. The other quantities are unchecked. No measured shift was compared for Lu. Measured with Ti alone, in other stacks: about +0.25 V for 1 nm of its oxide (Maeng et al., Applied Physics Letters 96, 082905, 2010).", "limits": "There is no silicon channel, gate metal or fixed charge, and the layer was put at the interface by hand. The potentials have no explicit long-range electrostatics. PET-MAD's energies favour large dipoles more than r²SCAN's do, so it probably exaggerates differences between layers. The slab's free faces can set its gap. The melt's height is fixed by an assumed volume for each oxide, which the added thickness mostly repeats.", "note": "This is one small glass. Its step scatters from glass to glass by 0.6 to 1.2 V, depending on the layer, so only the mean of many is a prediction. A state's shares are as the DFT code divides it among the atoms, and another division would give other shares.", "zero_of_the_shifts": "The blank only adds HfO₂ to HfO₂, which should shift nothing, yet its vacuum step lies 0.26 ± 0.05 V from that of the stack with no layer, for an unknown cause. So the zero of these shifts is unsure by about that much, and those from the blank were mostly more negative than the measured ones. This layer's mean shift is negative from the blank and positive from the stack with no layer, so the calculation doesn't show which way it moves a threshold.", "threshold_shift_of_all_cells_V": {"mean": -0.128, "standard_error": 0.069, "cells": 127, "mean_from_the_stack_with_no_layer": 0.135}, "r2SCAN": {"vacuum_step_hafnia_less_silica_eV": -1.337, "slab_gap_eV": 3.25, "highest_filled_state_shares": {"O": 0.92, "Si": 0.0, "Hf": 0.02, "Ti": 0.01, "Lu": 0.05}, "lowest_empty_state_shares": {"O": 0.21, "Si": 0.01, "Hf": 0.02, "Ti": 0.76, "Lu": 0.01}, "threshold_shift_V": -0.323, "largest_force_left_eV_per_angstrom": 0.244, "dopants": {"Lu": {"effective_coordination_number": 5.07, "oxygen_bond_angstrom": 2.194, "share_of_its_oxygens_on_Si": 0.17, "share_of_its_oxygens_on_Hf": 0.67}, "Ti": {"effective_coordination_number": 4.81, "oxygen_bond_angstrom": 1.895, "share_of_its_oxygens_on_Si": 0.18, "share_of_its_oxygens_on_Hf": 0.59}}, "Si_O_Si_bridges": 45, "oxygens_on_one_Si": 6, "O_O_bonds": 0}, "structure_from_the_learned_potentials": {"cell_angstrom": [10.5, 10.5, 29.0], "elements": "O O O O O O Si O O O O Si O Si O O O O O O Si Si O O O Si O O Si Si O O Si O O O Si Si O O O Si O Si O Si O O O O O Si Si Si O O Si Si O Si O Si O Si O O O Si O O O Si O Hf Hf O O Hf O Hf Hf O O Hf O O Hf O O O O O Hf Hf Hf O O O O O O Hf O Hf O O O Hf O Hf O Hf Hf Hf O O Hf O O O O O O Hf O O O O O O O O Hf O O O Hf Hf O O Hf Hf O O O Ti O O Lu O Ti Lu Lu O Ti O Lu O Ti O O O O O O O", "tags": "0111001010010010101010111001010000101100101101000110011100100100110111011222112211222222211111112221222212221112211111212111122211211221212221111111111111111111111111", "positions_angstrom": [[5.513, 0.102, 5.553], [9.853, 0.606, 9.905], [0.402, 0.448, 12.476], [6.004, 7.159, 10.569], [1.048, 9.253, 6.316], [4.401, 6.578, 8.441], [4.315, 3.386, 9.637], [0.268, 1.223, 5.512], [5.792, 1.104, 12.446], [9.171, 1.807, 7.498], [7.974, 6.078, 5.384], [4.316, 1.542, 12.007], [6.774, 4.021, 6.362], [9.333, 6.546, 8.125], [8.316, 0.823, 12.212], [2.059, 8.61, 8.63], [9.851, 8.808, 11.221], [5.366, 3.629, 8.444], [9.4, 6.664, 9.738], [2.837, 3.448, 9.003], [5.058, 7.746, 9.391], [8.251, 4.642, 6.162], [4.394, 4.528, 10.807], [8.119, 6.959, 12.046], [4.439, 6.089, 15.362], [6.03, 10.327, 8.567], [4.247, 4.987, 6.399], [6.59, 0.257, 10.032], [10.263, 1.562, 8.65], [2.479, 8.712, 10.157], [8.074, 7.434, 7.571], [4.642, 2.486, 6.145], [9.298, 1.867, 5.878], [9.106, 3.44, 5.44], [3.765, 2.896, 12.861], [2.879, 0.58, 6.052], [6.929, 0.264, 11.638], [1.587, 6.034, 11.586], [4.71, 0.629, 8.026], [7.489, 8.835, 5.457], [1.683, 5.637, 17.949], [4.408, 0.924, 6.436], [2.164, 7.431, 11.071], [4.008, 4.458, 12.377], [7.22, 0.104, 7.513], [5.652, 5.999, 14.305], [5.75, 8.758, 8.33], [9.016, 5.047, 7.552], [2.831, 7.26, 6.496], [1.638, 2.698, 11.421], [1.652, 9.99, 10.6], [1.318, 0.357, 6.432], [1.547, 7.996, 7.223], [1.523, 3.496, 10.005], [2.655, 5.356, 12.645], [1.363, 5.068, 10.328], [7.268, 7.373, 6.137], [4.265, 6.544, 6.819], [6.808, 9.225, 12.09], [5.257, 3.793, 6.831], [1.049, 0.831, 7.969], [6.653, 7.642, 11.987], [5.643, 7.14, 6.177], [7.098, 10.354, 5.902], [4.461, 1.992, 10.454], [4.084, 8.785, 10.201], [0.276, 7.023, 7.505], [0.124, 10.227, 11.036], [5.845, 7.289, 13.338], [0.216, 3.003, 9.215], [8.124, 0.929, 5.24], [9.503, 7.218, 11.262], [9.384, 7.394, 19.7], [0.288, 1.946, 23.33], [0.288, 7.201, 23.328], [5.54, 3.099, 23.751], [3.475, 1.924, 17.785], [5.498, 5.448, 17.199], [9.042, 8.351, 23.752], [9.039, 9.786, 22.224], [0.296, 1.619, 19.81], [0.222, 8.338, 17.422], [2.033, 8.349, 23.754], [7.288, 7.202, 23.333], [7.287, 0.697, 21.743], [3.787, 0.697, 21.741], [2.038, 4.535, 22.231], [5.538, 8.35, 23.76], [9.038, 5.908, 23.701], [5.554, 8.872, 16.112], [2.042, 4.826, 20.186], [4.063, 7.012, 17.703], [7.478, 0.512, 19.544], [3.529, 0.588, 19.469], [8.565, 3.591, 18.416], [8.806, 2.089, 19.842], [7.291, 3.423, 21.936], [3.788, 5.948, 21.746], [0.291, 5.94, 21.748], [8.992, 4.81, 20.184], [0.29, 3.414, 21.939], [3.787, 7.199, 23.332], [5.535, 0.659, 23.698], [2.037, 9.784, 22.223], [0.304, 0.346, 18.405], [0.288, 8.664, 21.93], [2.041, 5.906, 23.702], [5.54, 4.539, 22.227], [5.484, 7.234, 19.848], [2.383, 3.679, 18.376], [0.418, 6.404, 15.296], [5.538, 9.787, 22.228], [9.042, 4.537, 22.23], [7.582, 6.395, 19.531], [4.178, 4.685, 18.721], [6.811, 6.974, 17.703], [0.245, 5.809, 19.443], [9.095, 9.953, 20.158], [2.036, 3.096, 23.759], [5.301, 4.84, 13.223], [3.788, 3.422, 21.942], [8.77, 7.775, 15.591], [1.64, 7.425, 19.747], [3.425, 6.406, 19.586], [7.307, 9.634, 18.06], [9.037, 0.656, 23.696], [3.789, 8.67, 21.943], [0.287, 0.69, 21.744], [3.77, 9.755, 17.952], [5.498, 10.282, 19.932], [7.287, 5.949, 21.748], [0.369, 2.352, 14.062], [9.422, 0.993, 13.91], [9.038, 3.098, 23.756], [5.536, 5.908, 23.701], [5.459, 3.587, 16.231], [7.288, 1.953, 23.326], [0.276, 8.972, 19.268], [7.287, 8.671, 21.942], [2.037, 0.654, 23.695], [3.787, 1.949, 23.327], [5.478, 8.594, 18.184], [2.261, 2.171, 19.893], [2.004, 9.98, 20.138], [0.106, 6.396, 12.146], [0.176, 8.279, 15.639], [9.939, 9.906, 14.91], [5.267, 1.125, 15.918], [7.595, 9.435, 15.945], [7.82, 1.04, 15.194], [6.783, 2.222, 16.278], [3.687, 9.877, 15.787], [2.408, 6.272, 16.059], [6.827, 4.658, 18.743], [3.816, 2.425, 16.023], [7.08, 1.903, 18.059], [8.952, 5.688, 15.835], [9.272, 5.537, 17.902], [1.782, 1.75, 13.058], [2.785, 1.339, 14.944], [0.262, 3.374, 18.635], [2.767, 3.954, 16.317], [6.87, 5.657, 15.279], [8.281, 3.511, 16.397], [2.131, 8.441, 15.472], [3.175, 0.524, 12.451]]}, "structure_after_r2SCAN": {"cell_angstrom": [10.5, 10.5, 29.0], "elements": "O O O O O O Si O O O O Si O Si O O O O O O Si Si O O O Si O O Si Si O O Si O O O Si Si O O O Si O Si O Si O O O O O Si Si Si O O Si Si O Si O Si O Si O O O Si O O O Si O Hf Hf O O Hf O Hf Hf O O Hf O O Hf O O O O O Hf Hf Hf O O O O O O Hf O Hf O O O Hf O Hf O Hf Hf Hf O O Hf O O O O O O Hf O O O O O O O O Hf O O O Hf Hf O O Hf Hf O O O Ti O O Lu O Ti Lu Lu O Ti O Lu O Ti O O O O O O O", "tags": "0111001010010010101010111001010000101100101101000110011100100100110111011222112211222222211111112221222212221112211111212111122211211221212221111111111111111111111111", "positions_angstrom": [[5.513, 0.102, 5.553], [9.852, 0.568, 9.879], [0.137, 0.686, 12.45], [6.108, 7.26, 10.492], [1.048, 9.253, 6.316], [4.401, 6.578, 8.441], [4.313, 3.38, 9.646], [0.268, 1.223, 5.512], [5.536, 0.802, 12.47], [9.171, 1.807, 7.498], [7.974, 6.078, 5.384], [4.19, 1.647, 12.15], [6.774, 4.021, 6.362], [9.333, 6.546, 8.125], [7.995, 1.402, 11.948], [2.059, 8.61, 8.63], [9.934, 8.818, 11.296], [5.366, 3.629, 8.444], [9.357, 6.729, 9.737], [2.837, 3.448, 9.003], [5.049, 7.755, 9.379], [8.251, 4.642, 6.162], [4.439, 4.606, 10.715], [8.112, 7.032, 12.101], [3.924, 6.814, 14.89], [6.03, 10.327, 8.567], [4.247, 4.987, 6.399], [6.466, 0.439, 9.961], [10.263, 1.562, 8.65], [2.456, 8.753, 10.166], [8.074, 7.434, 7.571], [4.642, 2.486, 6.145], [9.298, 1.867, 5.878], [9.106, 3.44, 5.44], [4.048, 3.125, 12.909], [2.879, 0.58, 6.052], [6.81, 0.43, 11.527], [1.545, 6.048, 11.487], [4.71, 0.629, 8.026], [7.489, 8.835, 5.457], [1.135, 6.473, 17.566], [4.408, 0.924, 6.436], [2.096, 7.486, 11.073], [4.065, 4.629, 12.283], [7.22, 0.104, 7.513], [5.274, 6.644, 14.055], [5.75, 8.758, 8.33], [9.016, 5.047, 7.552], [2.831, 7.26, 6.496], [1.724, 2.876, 11.402], [1.682, 10.045, 10.714], [1.318, 0.357, 6.432], [1.547, 7.996, 7.223], [1.517, 3.573, 9.947], [2.611, 5.364, 12.514], [1.342, 5.16, 10.164], [7.268, 7.373, 6.137], [4.265, 6.544, 6.819], [7.219, 9.401, 11.808], [5.257, 3.793, 6.831], [1.049, 0.831, 7.969], [6.74, 7.876, 11.86], [5.643, 7.14, 6.177], [7.098, 10.354, 5.902], [4.363, 2.036, 10.566], [4.067, 8.77, 10.212], [0.276, 7.023, 7.505], [0.119, 10.28, 11.084], [5.692, 7.867, 13.078], [0.205, 2.997, 9.232], [8.124, 0.929, 5.24], [9.501, 7.247, 11.274], [8.709, 8.233, 19.275], [-0.399, 2.805, 22.907], [-0.398, 8.06, 22.905], [4.854, 3.958, 23.329], [3.04, 2.816, 17.503], [4.932, 6.274, 16.881], [8.356, 9.209, 23.33], [8.353, 10.645, 21.801], [-0.346, 2.41, 19.363], [-0.352, 9.003, 17.072], [1.347, 9.207, 23.331], [6.601, 8.061, 22.91], [6.601, 1.556, 21.321], [3.101, 1.555, 21.319], [1.352, 5.394, 21.808], [4.852, 9.209, 23.338], [8.352, 6.767, 23.279], [4.999, 9.646, 15.698], [1.36, 5.657, 19.777], [3.468, 7.816, 17.261], [6.821, 1.362, 19.139], [2.889, 1.39, 19.041], [7.975, 4.407, 18.005], [8.172, 2.925, 19.436], [6.605, 4.282, 21.514], [3.102, 6.807, 21.323], [-0.395, 6.798, 21.326], [8.353, 5.665, 19.752], [-0.397, 4.272, 21.516], [3.101, 8.058, 22.91], [4.849, 1.518, 23.275], [1.351, 10.642, 21.8], [-0.405, 1.14, 17.942], [-0.398, 9.522, 21.507], [1.355, 6.765, 23.28], [4.853, 5.398, 21.804], [4.78, 8.109, 19.458], [1.776, 4.503, 18.012], [-0.052, 7.114, 14.892], [4.851, 10.646, 21.806], [8.356, 5.396, 21.808], [6.927, 7.257, 19.174], [3.57, 5.519, 18.411], [6.192, 7.869, 17.381], [-0.391, 6.67, 18.992], [8.43, 10.802, 19.744], [1.35, 3.954, 23.337], [5.248, 5.377, 13.041], [3.102, 4.28, 21.519], [8.261, 8.409, 15.122], [0.983, 8.269, 19.365], [2.767, 7.25, 19.167], [6.665, 10.487, 17.668], [8.351, 1.515, 23.274], [3.103, 9.529, 21.521], [-0.399, 1.548, 21.322], [3.147, 10.624, 17.476], [4.835, 11.111, 19.527], [6.601, 6.808, 21.326], [-0.12, 2.972, 13.606], [8.924, 1.646, 13.676], [8.352, 3.957, 23.334], [4.85, 6.767, 23.278], [4.901, 4.362, 15.92], [6.602, 2.812, 22.903], [-0.387, 9.796, 18.858], [6.601, 9.529, 21.519], [1.35, 1.513, 23.272], [3.101, 2.808, 22.904], [4.824, 9.458, 17.772], [1.607, 2.972, 19.455], [1.3, 10.846, 19.706], [0.066, 6.32, 12.079], [-0.351, 8.964, 15.289], [9.358, 10.615, 14.745], [4.689, 1.922, 15.463], [7.086, 10.069, 15.596], [7.285, 1.731, 14.856], [6.232, 2.981, 15.876], [3.176, 10.613, 15.146], [1.919, 7.033, 15.663], [6.239, 5.513, 18.335], [3.31, 3.222, 15.751], [6.438, 2.748, 17.666], [8.51, 6.326, 15.36], [8.735, 6.301, 17.426], [1.361, 2.073, 13.042], [2.092, 2.1, 14.796], [-0.356, 4.162, 18.198], [2.218, 4.749, 15.961], [6.351, 6.408, 15.207], [7.76, 4.206, 15.968], [1.57, 9.18, 15.048], [2.995, 0.792, 12.802]]}, "run_times": ["melt and quench of 2 cells with the learned potential PET-MAD, 64 runs (166 atoms): 2,174 to 5,168 s each on 4 vCPUs (AMD EPYC, Intel Xeon).", "r²SCAN relaxation, 128 runs (166 atoms): 127 to 1,199 s each on 16 vCPUs (AMD EPYC, Intel Xeon).", "HSE06 single point, 3 runs (166 atoms): 508 to 997 s each on 16 vCPUs (AMD EPYC, Intel Xeon)."]}